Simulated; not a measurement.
{"material": "amorphous SiO₂/largely crystalline HfO₂ with an oxide layer of 50% Ca and 50% Nb, at 3.6×10¹⁴ cations/cm²", "family": "thinner and thicker dipole layers between amorphous silica and largely crystalline hafnia", "design": {"dopant": "Ca", "codopant": "Nb", "share": 50, "cations": 4}, "added_cations_1e14_per_cm2": {"Ca": 1.81, "Nb": 1.81}, "method": "Learned potentials made this structure. NEP89 quenched the two films, and PET-MAD relaxed them, and then, with every mass set to 25 u, melted the middle of the stack at 5000 K, held it at 3200 K for 4.5 ps, cooled it to 1400 K in 9 ps and then to 100 K, and relaxed it. r²SCAN at 500 eV (PAW, Γ point, dipole correction) then relaxed it for up to 12 steps, towards 0.12 eV/Å. Atoms tagged 0 stayed where the potentials put them, and those tagged 2 moved as one body. The undoped stacks' and crystalline oxides' values were calculated beforehand in the DFT code, with the same PAW files. A threshold shift is the vacuum step of a blank, which is the same stack with a layer of HfO₂, less this stack's. The blank's layer has as many cations as this one. What HSE06 adds to the blank is taken from a blank with eight. No cell was tested for whether bonds still join the silica to the hafnia.", "check_against_measurements": "At this dose the method failed its check. With La, Al and Y, mean shifts from the blank were 0.165 V off, where predicting no shift gives 0.166, though the three came out in the measured order. From the stack with no layer, which wasn't the check's zero, they were 0.05 V off. The measured values were interpolated or scaled from other doses, and the other elements and quantities are unchecked at this one. No measured shift was compared for Ca. No measured shift was compared for Nb.", "limits": "There is no silicon channel, gate metal or fixed charge, and the layer was put at the interface by hand. The potentials have no explicit long-range electrostatics. PET-MAD's energies favour large dipoles more than r²SCAN's do, so it probably exaggerates differences between layers. The slab's free faces can set its gap. The melt's height is fixed by an assumed volume for each oxide, which the added thickness mostly repeats.", "note": "This is one small glass. Its step scatters from glass to glass by 0.6 to 1.2 V, depending on the layer, so only the mean of many is a prediction. A state's shares are as the DFT code divides it among the atoms, and another division would give other shares.", "zero_of_the_shifts": "The blank only adds HfO₂ to HfO₂, which should shift nothing, yet its vacuum step lies 0.21 ± 0.05 V from that of the stack with no layer, for an unknown cause. So the zero of these shifts is unsure by about that much, and those from the blank were mostly more negative than the measured ones.", "threshold_shift_of_all_cells_V": {"mean": -0.224, "standard_error": 0.067, "cells": 128, "mean_from_the_stack_with_no_layer": -0.011}, "r2SCAN": {"vacuum_step_hafnia_less_silica_eV": -1.091, "slab_gap_eV": 3.129, "highest_filled_state_shares": {"Si": 0.0, "O": 0.95, "Hf": 0.04, "Ca": 0.01, "Nb": 0.0}, "lowest_empty_state_shares": {"Si": 0.02, "O": 0.31, "Hf": 0.01, "Ca": 0.0, "Nb": 0.66}, "threshold_shift_V": -0.454, "largest_force_left_eV_per_angstrom": 0.582, "dopants": {"Ca": {"effective_coordination_number": 4.21, "oxygen_bond_angstrom": 2.283, "share_of_its_oxygens_on_Si": 0.56, "share_of_its_oxygens_on_Hf": 0.56}, "Nb": {"effective_coordination_number": 4.46, "oxygen_bond_angstrom": 1.903, "share_of_its_oxygens_on_Si": 0.56, "share_of_its_oxygens_on_Hf": 0.33}}, "Si_O_Si_bridges": 43, "oxygens_on_one_Si": 10, "O_O_bonds": 0}, "structure_from_the_learned_potentials": {"cell_angstrom": [10.5, 10.5, 28.0], "elements": "Si O Si Si Si O O O O Si O O Si O O O O O Si O O Si O O Si Si O Si O Si O O O O Si O O Si O Si O O O Si Si O Si Si Si O Si O O O Si O O O O O O O O Si O O O O O Si O O O Hf Hf Hf Hf Hf Hf O Hf O Hf O O O O O Hf Hf O O O O Hf O O O Hf O O O O O Hf O O O O Hf Hf Hf Hf O O O O O O O O Hf O Hf O O O Hf O O O O Hf O O O O Hf O Hf O O Hf O Ca O O O Nb O Ca O O Nb O", "tags": "11110110001110111110001100100110001001000111100100111100011001000011011112122121111121212221122221111212121121221211221111211221112211222222122211111111111", "positions_angstrom": [[9.47, 8.294, 11.885], [10.004, 9.85, 11.785], [4.897, 1.032, 14.658], [2.468, 7.528, 9.524], [8.864, 7.868, 6.423], [0.03, 2.005, 11.723], [1.779, 6.486, 10.537], [5.533, 2.681, 6.76], [7.373, 4.471, 6.12], [2.384, 2.802, 8.976], [0.192, 7.237, 12.353], [9.148, 3.896, 10.355], [3.916, 8.8, 13.874], [10.433, 10.126, 8.651], [5.141, 10.398, 10.642], [8.854, 1.065, 9.926], [8.868, 8.071, 10.384], [3.139, 1.583, 9.742], [7.658, 7.521, 9.458], [9.747, 3.645, 5.471], [7.304, 3.575, 8.564], [9.928, 2.061, 5.851], [2.474, 8.303, 14.333], [8.399, 7.917, 12.98], [4.35, 5.27, 8.88], [6.373, 3.944, 7.27], [3.289, 8.73, 10.249], [0.784, 9.171, 7.639], [3.167, 4.187, 8.761], [1.252, 6.06, 11.98], [0.484, 4.623, 11.967], [6.188, 0.344, 5.741], [8.029, 0.079, 7.587], [1.421, 7.861, 8.324], [0.063, 3.431, 10.958], [2.064, 2.247, 7.512], [4.922, 0.519, 8.094], [5.179, 3.626, 11.22], [10.311, 8.581, 6.502], [8.949, 4.845, 6.253], [3.718, 6.763, 8.959], [5.169, 0.769, 16.21], [5.016, 8.234, 14.917], [8.452, 4.582, 9.091], [4.685, 1.076, 9.639], [1.906, 10.106, 6.956], [2.13, 1.106, 6.379], [9.436, 0.831, 11.429], [5.07, 1.144, 6.594], [5.334, 5.141, 7.611], [4.854, 8.816, 10.789], [4.712, 8.449, 12.401], [5.472, 2.374, 10.224], [7.684, 5.912, 9.588], [7.746, 10.481, 5.981], [3.649, 1.097, 5.795], [9.071, 6.394, 5.748], [5.117, 4.96, 10.29], [7.728, 5.433, 14.294], [9.815, 1.931, 7.48], [0.899, 1.515, 5.38], [4.845, 5.094, 14.358], [9.45, 4.824, 7.81], [9.256, 0.728, 8.419], [8.181, 7.773, 7.908], [7.981, 8.925, 5.541], [2.364, 5.76, 13.119], [8.178, 1.215, 12.34], [8.751, 1.072, 5.264], [7.983, 1.285, 13.939], [6.165, 8.071, 10.042], [1.055, 3.24, 9.729], [0.504, 9.716, 17.115], [7.033, 9.278, 22.307], [9.066, 9.454, 16.203], [8.783, 6.694, 21.208], [5.281, 1.442, 21.206], [3.39, 5.635, 18.479], [5.281, 6.691, 21.209], [3.04, 9.226, 17.232], [7.186, 5.341, 18.527], [5.322, 1.234, 18.98], [8.401, 2.678, 16.986], [1.789, 0.909, 19.142], [1.78, 0.073, 22.677], [6.84, 3.352, 18.307], [0.036, 5.285, 20.729], [9.066, 4.495, 17.569], [0.032, 9.281, 22.308], [1.781, 6.692, 21.213], [0.028, 0.034, 20.724], [1.515, 4.265, 18.336], [10.458, 2.009, 17.113], [3.53, 0.03, 20.722], [0.032, 4.028, 22.31], [7.033, 2.555, 20.918], [1.779, 2.879, 22.733], [3.913, 4.018, 17.414], [5.419, 7.723, 16.842], [7.736, 0.772, 16.895], [8.764, 6.512, 19.109], [8.783, 8.13, 22.735], [6.483, 3.295, 15.959], [5.281, 0.071, 22.678], [7.135, 10.367, 18.607], [0.033, 7.811, 20.918], [8.748, 0.021, 14.538], [3.732, 3.573, 12.031], [8.78, 0.071, 22.682], [3.6, 0.028, 18.495], [8.783, 1.443, 21.208], [3.532, 9.278, 22.306], [10.423, 0.391, 18.605], [1.782, 8.132, 22.736], [5.528, 9.181, 18.304], [1.988, 3.707, 15.094], [7.034, 0.028, 20.722], [3.531, 7.804, 20.92], [4.328, 2.531, 14.431], [8.858, 9.417, 18.409], [10.332, 8.366, 15.167], [5.175, 2.514, 17.326], [0.031, 2.562, 20.915], [1.79, 2.931, 16.944], [0.568, 6.488, 16.697], [7.033, 7.805, 20.919], [8.779, 5.32, 22.68], [1.65, 8.157, 16.2], [8.728, 1.467, 19.095], [1.759, 6.701, 19.128], [5.282, 2.879, 22.732], [3.528, 5.278, 20.726], [0.047, 5.714, 18.436], [3.522, 6.794, 16.879], [7.029, 5.279, 20.724], [3.531, 2.556, 20.919], [5.28, 5.32, 22.682], [3.53, 4.027, 22.309], [8.783, 2.879, 22.735], [1.779, 1.444, 21.204], [7.35, 8.518, 16.121], [5.282, 8.13, 22.733], [7.032, 4.027, 22.308], [1.782, 5.322, 22.689], [9.665, 6.468, 14.485], [3.198, 1.629, 17.292], [6.54, 6.111, 16.871], [5.261, 6.313, 19.055], [6.578, 4.138, 14.25], [3.971, 10.437, 13.914], [6.859, 9.01, 13.913], [6.373, 0.919, 13.954], [6.325, 3.711, 12.377], [3.319, 4.191, 13.821], [8.359, 2.692, 14.64]]}, "structure_after_r2SCAN": {"cell_angstrom": [10.5, 10.5, 28.0], "elements": "Si O Si Si Si O O O O Si O O Si O O O O O Si O O Si O O Si Si O Si O Si O O O O Si O O Si O Si O O O Si Si O Si Si Si O Si O O O Si O O O O O O O O Si O O O O O Si O O O Hf Hf Hf Hf Hf Hf O Hf O Hf O O O O O Hf Hf O O O O Hf O O O Hf O O O O O Hf O O O O Hf Hf Hf Hf O O O O O O O O Hf O Hf O O O Hf O O O O Hf O O O O Hf O Hf O O Hf O Ca O O O Nb O Ca O O Nb O", "tags": "11110110001110111110001100100110001001000111100100111100011001000011011112122121111121212221122221111212121121221211221111211221112211222222122211111111111", "positions_angstrom": [[9.54, 8.368, 11.857], [10.14, 9.885, 11.642], [4.974, 1.298, 14.83], [2.469, 7.519, 9.524], [8.864, 7.868, 6.423], [-0.137, 2.071, 11.815], [1.707, 6.444, 10.439], [5.533, 2.681, 6.76], [7.373, 4.471, 6.12], [2.384, 2.802, 8.976], [0.257, 7.296, 12.322], [9.186, 4.0, 10.364], [3.893, 9.229, 13.977], [10.433, 10.126, 8.651], [5.125, 10.441, 10.621], [8.871, 1.144, 9.893], [8.847, 8.061, 10.412], [3.128, 1.576, 9.736], [7.637, 7.538, 9.474], [9.747, 3.645, 5.471], [7.304, 3.575, 8.564], [9.928, 2.061, 5.851], [2.439, 8.711, 14.435], [8.554, 8.15, 13.062], [4.35, 5.27, 8.88], [6.373, 3.944, 7.27], [3.288, 8.668, 10.35], [0.784, 9.171, 7.639], [3.167, 4.187, 8.761], [1.291, 6.092, 11.934], [0.574, 4.634, 11.996], [6.188, 0.344, 5.741], [8.029, 0.079, 7.587], [1.421, 7.861, 8.324], [0.058, 3.459, 11.002], [2.064, 2.247, 7.512], [4.922, 0.519, 8.094], [5.217, 3.664, 11.185], [10.311, 8.581, 6.502], [8.949, 4.845, 6.253], [3.718, 6.763, 8.959], [5.376, 1.142, 16.41], [5.006, 8.787, 15.059], [8.443, 4.604, 9.091], [4.676, 1.103, 9.621], [1.906, 10.106, 6.956], [2.13, 1.106, 6.379], [9.41, 0.819, 11.39], [5.07, 1.144, 6.594], [5.334, 5.141, 7.611], [4.847, 8.88, 10.878], [4.686, 8.751, 12.536], [5.448, 2.424, 10.159], [7.642, 5.928, 9.562], [7.746, 10.481, 5.981], [3.649, 1.097, 5.795], [9.071, 6.394, 5.748], [5.089, 5.009, 10.291], [8.116, 5.626, 14.031], [9.815, 1.931, 7.48], [0.899, 1.515, 5.38], [5.114, 5.329, 14.156], [9.45, 4.824, 7.81], [9.256, 0.728, 8.419], [8.181, 7.773, 7.908], [7.981, 8.925, 5.541], [2.494, 5.951, 12.997], [8.021, 0.88, 12.2], [8.751, 1.072, 5.264], [7.902, 1.327, 13.754], [6.157, 8.1, 10.125], [1.064, 3.17, 9.794], [0.552, 10.43, 17.121], [7.025, 10.242, 22.128], [9.096, 10.033, 16.388], [8.775, 7.658, 21.03], [5.273, 2.406, 21.027], [3.304, 6.302, 18.423], [5.273, 7.655, 21.031], [3.162, 9.823, 17.203], [7.194, 6.22, 18.328], [5.346, 2.104, 18.781], [8.446, 3.413, 17.199], [1.812, 1.974, 18.894], [1.772, 1.037, 22.498], [6.73, 4.262, 18.169], [0.028, 6.249, 20.55], [9.043, 5.338, 17.432], [0.024, 10.245, 22.129], [1.773, 7.656, 21.034], [0.02, 0.998, 20.545], [1.564, 4.967, 18.5], [10.51, 2.875, 17.045], [3.522, 0.994, 20.543], [0.024, 4.992, 22.131], [7.025, 3.519, 20.739], [1.771, 3.843, 22.555], [3.88, 4.654, 17.419], [5.234, 8.504, 17.079], [8.084, 1.496, 16.73], [8.811, 7.38, 18.911], [8.775, 9.094, 22.556], [6.82, 3.801, 15.845], [5.273, 1.035, 22.5], [7.011, 11.071, 18.322], [0.025, 8.775, 20.739], [8.739, 0.206, 14.529], [3.851, 3.58, 12.124], [8.772, 1.035, 22.504], [3.675, 0.802, 18.358], [8.775, 2.407, 21.029], [3.524, 10.242, 22.128], [10.428, 1.268, 18.46], [1.774, 9.096, 22.558], [5.341, 9.966, 18.592], [2.247, 4.141, 15.128], [7.026, 0.992, 20.544], [3.523, 8.768, 20.742], [4.642, 2.888, 14.699], [8.876, 10.342, 18.536], [10.206, 8.687, 15.53], [5.218, 3.259, 17.038], [0.023, 3.526, 20.736], [1.913, 3.596, 17.068], [0.827, 6.773, 16.553], [7.025, 8.769, 20.74], [8.771, 6.284, 22.501], [1.704, 8.648, 16.327], [8.737, 2.464, 18.95], [1.716, 7.59, 18.905], [5.274, 3.843, 22.553], [3.52, 6.242, 20.548], [0.061, 6.394, 18.353], [3.462, 7.406, 16.813], [7.021, 6.243, 20.545], [3.523, 3.52, 20.74], [5.272, 6.284, 22.503], [3.522, 4.991, 22.131], [8.775, 3.843, 22.557], [1.771, 2.408, 21.025], [7.168, 9.494, 16.73], [5.274, 9.094, 22.554], [7.024, 4.99, 22.129], [1.774, 6.286, 22.51], [9.956, 6.778, 14.583], [3.309, 2.231, 16.958], [6.551, 7.003, 16.696], [5.218, 7.187, 18.857], [6.949, 4.337, 13.991], [3.857, 10.876, 14.093], [6.968, 9.042, 14.128], [6.33, 0.939, 13.999], [6.46, 3.835, 12.178], [3.533, 4.491, 13.796], [8.261, 2.853, 13.995]]}, "run_times": ["melt and quench of 2 cells with the learned potential PET-MAD, 64 runs (155 atoms): 2,238 to 5,243 s each on 4 vCPUs (AMD EPYC, Intel Xeon).", "r²SCAN relaxation, 128 runs (155 atoms): 98 to 640 s each on 16 vCPUs (AMD EPYC, Intel Xeon).", "HSE06 single point, 4 runs (155 atoms): 400 to 647 s each on 16 vCPUs (AMD EPYC)."]}